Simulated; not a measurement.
{"title": "an adsorbed TiCl₂ taking Cl from the terrace, and leaving as TiCl₃, on Ti(0001) with 1 Cl on the cell's terrace", "sort": "a metal adatom's uptake of a ligand, and its desorption", "process": "chemical etching, by neutral molecules or atoms in a vacuum, with no ions, light or solvent", "equation": "*TiCl₂ + *Cl → TiCl₃(g)", "notation": "A star marks an atom or group that is bound to the metal, and (g) one molecule in the gas. The adatom is written with every ligand that touches it, whether or not that also touches the terrace.", "surface": "Ti(0001), with one Ti adatom as *TiCl₂, and 1 further Cl on the terrace in each cell (0.8 per nm²). A learned potential relaxed 240 arrangements, and DFT 3 of the lowest that have just those ligands on the adatom, a further Cl near it and a whole terrace. The lowest that kept those ligands and the terrace in DFT is used, and another form may be lower.", "series": [{"series": "A metal's adatom takes a ligand from the terrace and desorbs (the element that it takes: Cl; the atoms of that element that it already has: 2; its other ligands, which are O atoms: 0; the atoms of that element on the cell's terrace: 1)", "what_changes": "the metal and its face", "here": "Ti on Ti(0001)"}, {"series": "A metal's adatom takes a ligand from the terrace and desorbs (the metal and its face: Ti on Ti(0001); the atoms of that element that it already has: 2; its other ligands, which are O atoms: 0; the atoms of that element on the cell's terrace: 1)", "what_changes": "the element that it takes", "here": "Cl"}, {"series": "A metal's adatom takes a ligand from the terrace and desorbs (the metal and its face: Ti on Ti(0001); the element that it takes: Cl; its other ligands, which are O atoms: 0; the atoms of that element on the cell's terrace: 1)", "what_changes": "the atoms of that element that it already has", "here": 2}, {"series": "A metal's adatom takes a ligand from the terrace and desorbs (the metal and its face: Ti on Ti(0001); the element that it takes: Cl; the atoms of that element that it already has: 2; its other ligands, which are O atoms: 0)", "what_changes": "the atoms of that element on the cell's terrace", "here": 1}], "method": {"slab": "The slab was cut from the bulk crystal, with 4 atomic layers. The lowest 2 are held at the bulk's places. For this record DFT relaxed all but the 32 held atoms of the slab's 68 (Ti₆₅Cl₃), in a periodic cell of 11.71 by 11.71 Å at 120° (1.19 nm²) that is 22.5 Å high.", "dft": "Plane-wave PAW DFT, with a cutoff of 510 eV (around which the plane waves fade out), a 3×3 mesh of k-points centred on Γ, Gaussian smearing of 0.2 eV and a dipole correction. Each gas is one molecule in a box, at the same cutoff. Structures were converged on r²SCAN+rVV10's own forces, to 0.03 eV/Å unless a doubt says otherwise, by our optimiser, in which a learned potential only chooses the next point. Each energy is then a single point with a search for lower electronic states, magnetic ones included. That search keeps the metal's magnetic order.", "search": "Paths were searched with the potential PET-MAD (PET-MAD-S 1.6, learned from r²SCAN without spin), with D3(BJ) added. From 2 choices of reacting atoms it relaxed 80 poses with the bonds half made, tried to climb from 4 of them to saddles, and drove the bonds from 10 other starts, and found 3 paths, repeats included. The choices were of these sorts: with Cl pulled along the terrace; with Cl pulled off the terrace. One of the lowest paths was then tried in DFT. Each saddle has a negative curvature in DFT, and was followed down on both sides. A lower path, or another reaction altogether, may exist. Beside those counts, a second search from 23 new starts, with another learned potential, offered DFT no further path.", "zero_point_terms": "They are harmonic, from the vibrations of 9 atoms at and around the reacting bonds, with all the others held.", "warnings": "The optimiser's points go through the program's interface for dynamics, which can warn of a trajectory's energy whenever the search jumps to an unrelated structure. A real change of electronic state at a given structure shows against its single point, and is then listed as a doubt."}, "known_errors": ["This sort of step hasn't been checked against measurements. In a related check of 14 measured bonds of H, O, Cl and I atoms to metals, r²SCAN+rVV10 overbound by a mean 12% (28% in the four with a halogen), where RPBE erred by 5%.", "In 25 such steps whose site and path were searched again, from other seeds and harder, the barrier moved by a mean 0.09 eV (16%). It fell by 0.1 to 0.2 eV in four, and rose by 0.1 to 0.5 eV in six. ", "Energies are electronic ones, extrapolated to no smearing, with no zero-point, thermal or entropy terms and no spin–orbit coupling. They hold for this slab and coverage, and the slab's size wasn't varied for this case.", "The adatom stands for one that a step edge, an ion or earlier etching has supplied, and the cost of making it isn't included. Real metals often etch through a thicker reacted layer, or as dimers and trimers, which weren't calculated."], "doubts": ["The leaving molecule has an open shell, for which semilocal DFT without spin–orbit coupling is less sure. That bears only on the energies to the gas.", "Some of these results are doubtful; see the notes after them."], "reacting_bonds": {"mechanism_searched": "The adatom binds one more Cl, which may also stay bound to the terrace. The path ends at the adsorbed TiCl₃, if that has a minimum, and the desorption is then given only as an energy.", "bonds_to_form": ["Ti65–Cl68"], "bonds_free_to_break_or_stay": ["Ti54–Cl68", "Ti50–Cl68", "Ti49–Cl68"]}, "outcome": "One saddle was found on the path. The step's largest rise is from the surface before the step to the products apart. Another ligand's bond also changes on the way, so the path isn't that of this uptake alone. At the path's end the new ligand is on 2 terrace atoms.", "values": [{"quantity": "barrier, on a path with further reactions", "definition": "The energy of the saddle less that of the surface before the step.", "eV": {"r²SCAN+rVV10": 0.28, "rev-vdW-DF2": 0.36, "RPBE": 0.39}, "agreement": "The slab's 2 methods with dispersion span 0.08 eV, or 29% of r²SCAN+rVV10's value.", "zero_point_term_to_add_eV": {"r²SCAN+rVV10": -0.02}}, {"quantity": "reverse barrier, with further reactions", "definition": "The energy of the saddle less that of the path's end. It isn't that of the equation as written, since other bonds have changed too (in the path's end, Ti65–Cl67 parted).", "eV": {"r²SCAN+rVV10": 0.17, "rev-vdW-DF2": 0.15, "RPBE": 0.23}, "agreement": "The slab's 2 methods with dispersion span 0.02 eV, or 12% of r²SCAN+rVV10's value.", "zero_point_term_to_add_eV": {"r²SCAN+rVV10": -0.02}}, {"quantity": "largest rise", "definition": "Each method's own largest rise from one state to a later one, between the reactants and the products, among the states that it calculated. In r²SCAN+rVV10 it's from the surface before the step to the products apart.", "eV": {"r²SCAN+rVV10": 5.04, "rev-vdW-DF2": 5.25, "RPBE": 3.61}, "agreement": "The slab's 2 methods with dispersion span 0.21 eV, or 4% of r²SCAN+rVV10's value.", "zero_point_term_to_add_eV": {"r²SCAN+rVV10": -0.04}}, {"quantity": "reaction energy", "definition": "The energy of the products apart less that of the surface before the step. It's negative where the step releases energy. The surface after was relaxed from this path's end, and may not be in its lowest form.", "eV": {"r²SCAN+rVV10": 5.04, "rev-vdW-DF2": 5.25, "RPBE": 3.61}, "agreement": "The slab's 2 methods with dispersion agree on the sign, and span 0.21 eV, or 4% of r²SCAN+rVV10's value. RPBE, without dispersion, has the same sign as r²SCAN+rVV10.", "zero_point_term_to_add_eV": {"r²SCAN+rVV10": -0.04}}, {"quantity": "reaction energy before anything leaves, with further reactions", "definition": "The energy of the path's end less that of the surface before the step. The path's end may not be the adsorbed product's lowest form. It isn't that of the equation as written, since other bonds have changed too (in the path's end, Ti65–Cl67 parted).", "eV": {"r²SCAN+rVV10": 0.11, "rev-vdW-DF2": 0.21, "RPBE": 0.17}, "zero_point_term_to_add_eV": {"r²SCAN+rVV10": 0.0}}, {"quantity": "desorption energy of what leaves, with further reactions", "definition": "The energy of the products apart less that of the path's end. It includes the surface's relaxation afterwards, and no barrier to it was searched for. The path's end may not be the adsorbed product's lowest form. It isn't that of the equation as written, since other bonds have changed too (in the path's end, Ti65–Cl67 parted).", "eV": {"r²SCAN+rVV10": 4.93, "rev-vdW-DF2": 5.04, "RPBE": 3.44}, "agreement": "The slab's 2 methods with dispersion agree on the sign, and span 0.11 eV, or 2% of r²SCAN+rVV10's value. RPBE, without dispersion, has the same sign as r²SCAN+rVV10.", "zero_point_term_to_add_eV": {"r²SCAN+rVV10": -0.04}}, {"quantity": "reaction energy to the lowest adsorbed product found", "definition": "The energy of the lowest adsorbed product found, less that of the surface before the step. It came from a later check, which compared the minima that DFT had already met with any new ones that a learned potential proposed and DFT relaxed. No path to it is given. In it the adatom is on 4 terrace atoms, and has Cl at 2.44 Å (on 2 terrace atoms), Cl at 2.75 Å (on 3 terrace atoms) and Cl at 2.76 Å (on 3 terrace atoms).", "eV": {"r²SCAN+rVV10": 0.28, "rev-vdW-DF2": 0.32, "RPBE": 0.4}}, {"quantity": "desorption energy from the lowest adsorbed product found", "definition": "The energy of the products apart less that of this adsorbed product. No barrier to it was searched for.", "eV": {"r²SCAN+rVV10": 4.77, "rev-vdW-DF2": 4.93, "RPBE": 3.21}, "agreement": "The slab's 2 methods with dispersion agree on the sign, and span 0.16 eV, or 3% of r²SCAN+rVV10's value. RPBE, without dispersion, has the same sign as r²SCAN+rVV10."}], "notes": ["Where two minima follow each other on the path, the saddle between them wasn't located. They can differ in conformation or in bonding.", "rev-vdW-DF2's values are less sure, since the program warned of the surface before the step, the saddle, the path's end and the surface after the step (changed order, unconfirmed state).", "In rev-vdW-DF2 the atoms' moments differ much from r²SCAN+rVV10's in the surface before the step, the saddle, the path's end and the surface after the step.", "In RPBE the atoms' moments differ much from r²SCAN+rVV10's in the surface before the step, the saddle, the path's end and the surface after the step."], "states": {"about": "All of these are r²SCAN+rVV10's, unless a key names another method. An atom's number is its place in the cell, and a bonded neighbour is any atom within about 1.3 times the sum of the covalent radii, which at a saddle can be a mere contact. Energies count from the surface before the step, with any arriving gas far away. An imaginary wavenumber is from DFT's curvature along a direction that the optimiser's model gave, so its size is a lower limit. Bader's charges are left out where their basins were doubtful, and on a slab with covalent bonds between like atoms, where their signs can mislead. Löwdin's are on another scale, and are too positive by the electrons that their orbitals miss, as their mean shows. Atoms' moments are Hirshfeld's. Where a molecule has no bound empty level, its LUMO is a state of its box. A d band's centre is taken from 10 eV below the Fermi level to 5 eV above. The dipole is the whole cell's, and is positive where its positive end is on top.", "in_order": [{"state": "the surface before the step", "is": "a minimum", "energy_eV": 0.0, "lengths_Å": {"Ti65–Cl68": 4.43, "Ti54–Cl68": 2.52, "Ti50–Cl68": 2.5, "Ti49–Cl68": 2.51}, "bonded_neighbours_Å": {"Ti49": "Cl68 2.51, 9 Ti at 2.80 to 3.10", "Ti50": "Cl68 2.50, 9 Ti at 2.78 to 3.07", "Ti54": "Cl68 2.52, 10 Ti at 2.75 to 3.29", "Ti65": "Ti59 2.32, Ti63 3.21, Ti58 3.23, Ti54 3.29, Ti64 3.30, Ti60 3.32, Ti55 3.32, Cl67 2.42, Cl66 2.42", "Cl68": "Ti50 2.50, Ti49 2.51, Ti54 2.52"}, "loewdin_charges_e": {"Ti49": 0.3, "Ti50": 0.27, "Ti54": 0.29, "Ti65": 0.44, "Cl68": -0.33, "mean of all atoms": 0.16}, "moments_muB": {"cell": 5.55, "Ti49": -1.21, "Ti50": -1.1, "Ti54": -0.86, "Ti65": 0.82, "Cl68": -0.13}, "work_function_eV": 3.84, "d_band_centres_from_the_fermi_level_eV": {"Ti49": 0.96, "Ti50": 0.96, "Ti54": 1.02, "Ti65": 0.94}, "cell's_moment_by_method_muB": {"r²SCAN+rVV10": 5.5, "rev-vdW-DF2": 12.2, "RPBE": 6.5}, "dipole_e_Å": 0.17}, {"state": "the path's start", "is": "a minimum", "energy_eV": 0.0, "lengths_Å": {"Ti65–Cl68": 4.43, "Ti54–Cl68": 2.52, "Ti50–Cl68": 2.5, "Ti49–Cl68": 2.51}}, {"state": "intermediate 1", "is": "a minimum", "energy_eV": 0.13, "lengths_Å": {"Ti65–Cl68": 3.78, "Ti54–Cl68": 2.5, "Ti50–Cl68": 2.46, "Ti49–Cl68": 3.55}, "other_bonds_since_the_reactants": "Ti55–Cl68 formed"}, {"state": "the saddle", "is": "a saddle", "energy_eV": 0.28, "lengths_Å": {"Ti65–Cl68": 3.1, "Ti54–Cl68": 2.5, "Ti50–Cl68": 2.57, "Ti49–Cl68": 3.89}, "angles_deg": {"Ti54–Cl68–Ti65": 69, "Ti50–Cl68–Ti65": 128, "Ti49–Cl68–Ti65": 118}, "imaginary_wavenumber_per_cm": 68, "bonded_neighbours_Å": {"Ti49": "9 Ti at 2.75 to 3.07", "Ti50": "Cl68 2.57, 9 Ti at 2.81 to 2.98", "Ti54": "Cl68 2.50, 10 Ti at 2.73 to 3.20", "Ti65": "Ti59 2.31, Ti55 3.15, Ti54 3.20, Ti60 3.26, Ti58 3.26, Ti63 3.41, Cl66 2.43, Cl67 2.79", "Cl68": "Ti54 2.50, Ti50 2.57, Ti55 2.57"}, "loewdin_charges_e": {"Ti49": 0.22, "Ti50": 0.28, "Ti54": 0.27, "Ti65": 0.48, "Cl68": -0.35, "mean of all atoms": 0.16}, "moments_muB": {"cell": 6.13, "Ti49": -1.48, "Ti50": -1.16, "Ti54": -0.82, "Ti65": 1.0, "Cl68": -0.11}, "work_function_eV": 3.8, "dipole_e_Å": 0.19, "other_bonds_since_the_reactants": "Ti55–Cl68 and Ti56–Cl67 formed"}, {"state": "the path's end", "is": "a minimum", "energy_eV": 0.11, "lengths_Å": {"Ti65–Cl68": 2.43, "Ti54–Cl68": 2.58, "Ti50–Cl68": 3.54, "Ti49–Cl68": 4.45}, "bonded_neighbours_Å": {"Ti49": "9 Ti at 2.75 to 3.05", "Ti50": "9 Ti at 2.74 to 3.05", "Ti54": "Cl68 2.58, 10 Ti at 2.72 to 3.05", "Ti65": "Ti59 2.37, Ti58 3.00, Ti54 3.05, Ti63 3.27, Ti55 3.36, Cl66 2.42, Cl68 2.43", "Cl68": "Ti65 2.43, Ti54 2.58, Ti55 2.59"}, "loewdin_charges_e": {"Ti49": 0.22, "Ti50": 0.21, "Ti54": 0.28, "Ti65": 0.49, "Cl68": -0.34, "mean of all atoms": 0.17}, "moments_muB": {"cell": 5.73, "Ti49": -1.51, "Ti50": -1.31, "Ti54": -0.9, "Ti65": 0.87, "Cl68": -0.08}, "work_function_eV": 3.78, "dipole_e_Å": 0.21, "other_bonds_since_the_reactants": "Ti55–Cl68 and Ti56–Cl67 formed, and Ti65–Cl67 parted"}, {"state": "the surface after the step", "is": "a minimum", "bonded_neighbours_Å": {"Ti49": "9 Ti at 2.77 to 2.93", "Ti50": "9 Ti at 2.77 to 2.93", "Ti54": "9 Ti at 2.77 to 2.93"}, "loewdin_charges_e": {"Ti49": 0.2, "Ti50": 0.2, "Ti54": 0.2, "mean of all atoms": 0.18}, "moments_muB": {"cell": 0.58, "Ti49": -1.5, "Ti50": -1.5, "Ti54": -1.5}, "work_function_eV": 4.06, "cell's_moment_by_method_muB": {"r²SCAN+rVV10": 0.6, "rev-vdW-DF2": 13.9, "RPBE": 1.9}, "dipole_e_Å": 0.01}, {"state": "the leaving gas", "is": "a molecule of TiCl₃", "lengths_Å": {"Ti65–Cl68": 2.19}, "bonded_neighbours_Å": {"Ti65": "Cl68 2.19, Cl67 2.19, Cl66 2.19", "Cl68": "Ti65 2.19"}, "bader_charges_e": {"Ti65": 1.76, "Cl68": -0.58}, "loewdin_charges_e": {"Ti65": 1.1, "Cl68": -0.33, "mean of all atoms": 0.03}, "moments_muB": {"molecule": 1.0, "Ti65": 1.03}, "homo_lumo_gap_eV": {"r²SCAN+rVV10": 1.98}}]}, "structures": {"about": "Positions in Å of the reacting groups and the atoms that hold them, with the vacuum along +z. The minima and saddles are r²SCAN+rVV10's. The slab is periodic in its plane, so two bonded atoms may be printed a cell apart.", "the path's start": "Ti49 1.46 0.82 13.08; Ti50 0.01 3.43 12.95; Ti54 3.02 3.49 13.04; Ti55 1.55 6.01 13.14; Ti56 -0.03 8.46 12.90; Ti58 5.77 3.47 13.11; Ti59 4.39 5.93 12.44; Ti60 2.94 8.39 13.15; Ti63 7.21 5.94 13.13; Ti64 5.80 8.34 12.98; Ti65 4.45 5.91 14.77; Cl66 6.48 4.72 15.28; Cl67 2.39 7.06 15.33; Cl68 1.47 2.63 14.82", "the saddle": "Ti49 1.47 0.81 12.97; Ti50 0.05 3.39 13.03; Ti54 3.02 3.46 13.01; Ti55 1.50 5.91 13.05; Ti56 0.04 8.44 13.10; Ti58 5.75 3.53 13.16; Ti59 4.32 5.91 12.44; Ti60 3.03 8.42 13.01; Ti63 7.18 5.96 13.18; Ti64 5.81 8.38 12.99; Ti65 4.15 5.90 14.75; Cl66 6.28 4.87 15.33; Cl67 1.88 7.49 15.01; Cl68 1.59 4.17 14.94", "the path's end": "Ti49 1.45 0.89 12.99; Ti50 0.00 3.39 12.90; Ti54 3.03 3.49 13.09; Ti55 1.55 5.92 13.22; Ti56 -0.04 8.46 13.01; Ti58 5.75 3.48 13.06; Ti59 4.41 5.92 12.49; Ti60 3.00 8.41 13.08; Ti63 7.23 5.96 13.10; Ti64 5.82 8.38 13.01; Ti65 4.48 5.54 14.83; Cl66 6.69 4.64 15.22; Cl67 1.40 7.85 14.90; Cl68 2.30 4.59 15.31"}, "notes_on_the_results": {"doubts": ["This slab's lowest state is magnetic in r²SCAN+rVV10, and more weakly so in RPBE, which wasn't checked against a measurement.", "By the path's end, Ti65–Cl67 parted too. The equation doesn't show that, and the energies include it."]}, "run_times": ["search for an adatom's site with the learned potential PET-MAD and D3(BJ), 2 runs (68 atoms): 366 to 436 s each on 16 vCPUs (Intel Xeon).", "r²SCAN+rVV10 relaxation, with the learned potential PET-MAD choosing the steps, 10 runs (64 to 68 atoms): 267 to 1,058 s each on 32 vCPUs (AMD EPYC, Intel Xeon, Intel Xeon 6975P-C).", "r²SCAN+rVV10 single point, with a search for lower electronic states, 14 runs (64 to 68 atoms): 218 to 790 s each on 32 vCPUs (AMD EPYC, AMD EPYC 9755, Intel Xeon, Intel Xeon 6975P-C).", "r²SCAN+rVV10 relaxations of a molecule in the DFT code, from several shapes and spins (4 atoms): 336 s on 8 vCPUs (AMD EPYC).", "search for the step's paths with the learned potential PET-MAD and D3(BJ) (68 atoms): 447 s on 16 vCPUs (AMD EPYC).", "starts for a second search with the learned potential PET-MAD and D3(BJ) (68 atoms): 129 s on 8 vCPUs (AMD EPYC).", "searches for saddles and their ends with a learned potential, and not DFT (68 atoms): 30 s on one shared H100.", "single points on a second search's paths with the learned potential PET-MAD and D3(BJ) (68 atoms): 39 s on 4 vCPUs (Intel Xeon).", "r²SCAN+rVV10 search for saddles and their ends in the DFT code, with the learned potential PET-MAD choosing the steps (68 atoms): 3,188 s on 32 vCPUs (AMD EPYC).", "r²SCAN+rVV10 relaxation of a molecule in the DFT code, with the learned potential PET-MAD choosing the steps, 2 runs (4 atoms): 54 to 65 s each on 8 vCPUs (AMD EPYC).", "r²SCAN+rVV10 single point of a molecule in the DFT code, with a search for lower electronic states, 2 runs (4 atoms): 42 s each on 8 vCPUs (Intel Xeon).", "rev-vdW-DF2 single point of a molecule in the DFT code, with a search for lower electronic states (4 atoms): 40 s on 8 vCPUs (Intel Xeon).", "RPBE single point of a molecule in the DFT code, with a search for lower electronic states (4 atoms): 23 s on 8 vCPUs (Intel Xeon).", "rev-vdW-DF2 single point, with a search for lower electronic states, 2 runs (68 atoms): 1,304 to 1,763 s each on 32 vCPUs (AMD EPYC 9755, Intel Xeon).", "RPBE single point, with a search for lower electronic states, 2 runs (68 atoms): 241 to 714 s each on 32 vCPUs (AMD EPYC 9755, Intel Xeon 6975P-C).", "rev-vdW-DF2 single points on 3 structures in the DFT code, with a search for lower electronic states (68 atoms): 5,457 s on 32 vCPUs (Intel Xeon).", "RPBE single points on 3 structures in the DFT code, with a search for lower electronic states (68 atoms): 1,620 s on 32 vCPUs (AMD EPYC 9755).", "r²SCAN+rVV10 force constants by finite differences in the DFT code, 4 runs (64 to 68 atoms): 2,055 to 4,112 s each on 32 vCPUs (AMD EPYC 9755).", "r²SCAN+rVV10 force constants by finite differences in the DFT code (4 atoms): 223 s on 8 vCPUs (Intel Xeon)."]}